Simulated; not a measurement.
{"formula": "HfSnMoO6", "space_group": "P4_2nm", "property": "Mössbauer parameters", "of": {"nucleus": "119Sn"}, "method": {"name": "r²SCAN", "program": "dft", "known_error": "In our tests its isomer shifts missed 27 measured ones by 0.12 mm/s on average, and its splittings were typically a quarter off, and too large for tin(II)."}, "notes": ["The parameters are for atoms at rest. Velocities are for the γ ray of 23.87 keV. The splitting has the sign of eQVzz, for the excited level's tabulated quadrupole moment Q of −132 mb (Stone, IAEA, INDC(NDS)-0833, 2021).", "The hyperfine field rests on the calculated magnetic order, leaves out its orbital and dipolar parts, and isn't given as a value. At Sb in Pd₂MnSb it was 15% too large (Phys. Rev. C 13, OSTI 7362589).", "The isomer shift is against CaSnO₃ or SnO₂, from the density at the nucleus by a straight line that is fitted to the measured shifts of 27 sites. How well it ranks similar crystals hasn't been tested.", "Spin–orbit coupling is left out, which can move the gradients at and beside Hf and Sn. In our tests it moved some heavy elements' by next to nothing, and Bi's in Bi₂Se₃ by over half.", "The gradients are those of the magnetic state, whose order, uneven filling of the orbitals or slight distortion can give a site a gradient or an asymmetry that the structure's symmetry forbids.", "The remaining notes are on the crystal's structure and ground state.", "r²SCAN can choose the wrong magnetic order, or give one to a crystal that really has none."], "caution": "The crystal's structure or ground state is in some doubt; see the notes after the results.", "structure": {"cell": {"a": 4.765, "c": 9.585}, "sites": [["Hf", "2a", 0, 0, 0], ["Sn", "2a", 0, 0, 0.3367], ["Mo", "2a", 0, 0, 0.6702], ["O", "4c", 0.1929, 0.1929, 0.5058], ["O", "4c", 0.1963, 0.1963, 0.8353], ["O", "4c", 0.2019, 0.2019, 0.1706]], "relaxed_in": "r²SCAN", "starting_structure": "a calculated one from the Alexandria database"}, "values": {"sites": {"Sn": {"isomer_shift_mm_per_s": 0.22, "quadrupole_splitting_mm_per_s": -0.46, "Vzz_1e21_V_per_m2": 5.54, "asymmetry": 0.09, "Vzz_axis": "at right angles to c", "contact_hyperfine_field_T": null}}}, "ground_state": {"method": "r²SCAN", "program": "dft", "energy_above_hull_meV_per_atom": 97, "magnetic_order": "antiferromagnetic"}, "notes_on_the_results": {"notes": ["At Sn the calculation gives a contact hyperfine field of size 36.6 T.", "By Löwdin's projections, Sn's valence shell holds 0.85 s and 1.45 p electrons, of which the p orbital along the axis of Vzz holds 0.47 electrons, and the two across it 0.49 each on average. These counts move charge from anions to cations, so they compare only between sites with like neighbours, and to about 0.03 electron. In our tests an imbalance of under 0.2 electron followed the gradient poorly. In a few test crystals an s electron was worth about +3.6 mm/s of shift, and a p electron −0.4.", "The remaining notes are on the crystal's structure and ground state.", "Without a U, the gap in r²SCAN of a compound with moments on an open d shell can be several times too narrow."]}, "run_times": {"this_property": ["r²SCAN single point with electric field gradients (36 atoms, 100 k-points, spin-polarised): 51 s on 16 vCPUs (AMD EPYC).", "r²SCAN single point (36 atoms, 100 k-points, spin-polarised): 49 s on 16 vCPUs (AMD EPYC).", "Together these used 27 vCPU-minutes."]}}